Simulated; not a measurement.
{"formula": "Sc6MnSn2", "space_group": "P-62m", "property": "plasma frequency and Fermi velocity", "method": {"name": "r²SCAN", "program": "The DFT code and BoltzTraP2 26.3.1", "known_error": "In our tests on 28 metals, its plasma frequencies missed the measured ones by 13% in the median and were mostly too high, most of all in the magnets Fe and FeSn, at 1.7 and 2.6 times the measured."}, "notes": ["BoltzTraP2 interpolated the bands from 228 irreducible k-points. The sums over the Fermi surface are at 300 K, without spin–orbit coupling. The plasma frequency is Drude's, unscreened. All electrons are taken to have one mean free path λ, which isn't calculated. Correlations that make electrons heavier are left out.", "These are the figures of the magnetic order that is given, and can change much with that order.", "The remaining notes are on the crystal's structure and ground state.", "r²SCAN can give a metal moments that are too large, or that the real one lacks, and can choose the wrong order."], "values": {"plasma_frequency_eV": 2.04, "rms_fermi_velocity_1e5_m_per_s": 2.27, "resistivity_times_mean_free_path_1e-16_ohm_m2": 31.9, "lowest_plasma_frequency_eV": 1.18, "highest_plasma_frequency_eV": 3.12, "resistivity_times_mean_free_path_along_best_axis_1e-16_ohm_m2": 15.9, "resistivity_times_mean_free_path_along_worst_axis_1e-16_ohm_m2": 64.6, "spin_polarisation_of_current_percent": -15}, "structure": {"cell": {"a": 7.732, "c": 3.997}, "sites": [["Sc", "3f", 0.4013, 0, 0], ["Sc", "3g", 0.757, 0, 0.5], ["Mn", "1a", 0, 0, 0], ["Sn", "2d", "1/3", "2/3", 0.5]], "relaxed_in": "r²SCAN", "starting_structure": "a calculated one from the Alexandria database"}, "ground_state": {"method": "r²SCAN", "program": "dft", "energy_above_hull_meV_per_atom": 16, "magnetic_order": "ferrimagnetic"}, "notes_on_the_results": {"notes": ["The plasma frequency is 1.18 eV in the ab plane and 3.12 along c, with a root mean square of 2.04.", "The resistivity times λ is 64.6 × 10⁻¹⁶ Ω m² in the ab plane and 15.9 along c, with a harmonic mean of 31.9.", "The mean plasma frequency is 1.33 eV for the majority spin and 1.55 eV for the minority spin, which add in squares. In these sums the two spins have 0.61 and 0.10 states per eV and atom, with root-mean-square velocities of 1.60 and 4.55 × 10⁵ m/s. With one relaxation time, the current's spin polarisation is 15%, in favour of the minority spin."]}, "run_times": {"this_property": ["r²SCAN single point with band energies, 5 runs (9 atoms, 637 k-points, spin-polarised): from 16 s (bands at 49 k-points) to 45 s (bands at 320 k-points) on 16 vCPUs (AMD EPYC), summing to 2.7 min.", "BoltzTraP2, band interpolation and Boltzmann transport, 3 runs (9 atoms, 13 bands): from 5 s (49 irreducible k-points) to 5 s (228 irreducible k-points) on 4 vCPUs (AMD EPYC), summing to 15 s.", "Together these used 44 vCPU-minutes."]}}